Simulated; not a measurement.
{"material": "amorphous Al₃₈Ge₃₇Ti₂₅ oxide", "family": "optical oxide films and glasses", "design": {"base": "Ge", "second": "Ti", "second_percent": 25, "third": "Al", "third_percent": 38, "fourth": null, "fourth_percent": 0}, "nominal_atomic_percent": {"Al": 13.52, "Ge": 13.17, "O": 64.41, "Ti": 8.9}, "method": "One cell of this glass, which learned potentials quenched from the melt and DFT then relaxed. One cell's values scatter about the glass's. Springs kept the hot anions from pairing. So fast a quench leaves more disorder than a real glass has, and the composition may really crystallise or unmix. VASP then calculated the cells in r²SCAN+rVV10 at one k-point, without spin. A cell counts as relaxed if no force is over 0.15 eV/Å. A learned potential proposes how the ions follow a strain or a field, and directions in which it slides are pinned. That can leave one cell's modulus a fifth too high. The moduli are Voigt's averages, an upper bound. Neighbours are counted within 1.32 times the cation's usual distance to its three nearest anions, and their means are over the cations. The mean bond length averages each kind of bond's median. The formation energy is from the elements' crystals and molecules, whose runs had their own cutoff and k-meshes, with no correction. The electrons' responses are plain r²SCAN's. The spectrum is of independent electrons on a finer mesh, with the empty bands raised by HSE06's shift. Tauc's line is fitted where α is 30,000 to 200,000 per cm, and no gap is given where it ends well below the cells' lowest transitions. The index is at 633 nm, from ε∞ in a finite field, with that spectrum's dispersion.", "check_against_measurements": {"summary": "Against measurements on dense films and bulk glasses of oxides and oxynitrides, this method's mean error, and its root-mean-square error in a change, were: density 1% low and 5% (45 cases); Young's modulus 18% low and 21% (29 cases); index 1% high and 3% (34 cases); dielectric constant κ 3% low and 37% (76 cases); Tauc gap 13% low and 23% (31 cases, and 1 with no value). Over amorphous materials of all sorts, they were 1% high and 2% for 50 bond lengths, and 1% high and 13% for 53 coordination numbers. No formation energy or thermal conductivity was compared.", "properties": {"density": {"bar": "met", "least_change_taken_as_resolved": "12%"}, "Young's modulus": {"bar": "missed, with an error in a change of 21% (23% among films), against a bar of 11% and 64% for predicting no change", "least_change_taken_as_resolved": "26%"}, "refractive index": {"bar": "missed, with an error in a change of 4.1% among films, against a bar of 3.5% and 19% for predicting no change", "least_change_taken_as_resolved": "7%"}, "dielectric constant κ": {"bar": "missed, with an error in a change of 37% (45% among films), against a bar of 15% and 90% for predicting no change", "least_change_taken_as_resolved": "57%"}, "Tauc gap": {"bar": "missed, with an error in a change of 23%, against a bar of 9% and 39% for predicting no change", "least_change_taken_as_resolved": "26%"}, "mean bond length": {"bar": "missed, with an error in a change of 2.7% among films, against a bar of 2% and 22% for predicting no change", "least_change_taken_as_resolved": "4%"}, "mean coordination number": {"bar": "missed, with an error in a change of 13% (15% among films), against a bar of 10% and 69% for predicting no change", "least_change_taken_as_resolved": "17%"}}}, "atoms_in_the_cell": {"Al": 14, "Ge": 13, "O": 65, "Ti": 9}, "density_g_per_cm3": 3.782, "youngs_modulus_gpa": 115.797, "mean_coordination": 4.778, "mean_bond_length_angstrom": 1.831, "formation_energy_ev_per_atom": -2.641, "static_dielectric_constant": 10.798, "refractive_index": 1.879, "tauc_gap_ev": 4.393, "bulk_modulus_gpa": 87.389, "shear_modulus_gpa": 45.263, "electronic_dielectric_constant": 3.416, "hse06_gap_between_levels_at_gamma_ev": 4.152, "failures": [], "structure_from_the_learned_potential": {"cubic_cell_side_angstrom": 10.712, "positions_angstrom": {"Al": [[5.934, 6.394, 6.802], [3.952, 1.114, 6.04], [4.731, 4.339, 5.49], [9.062, 0.885, 0.234], [8.1, 3.788, 4.645], [0.182, 5.095, 0.469], [2.674, 2.606, 3.354], [6.665, 6.046, 4.038], [9.235, 8.159, 9.771], [3.759, 7.846, 4.895], [4.624, 4.397, 2.39], [0.362, 6.526, 8.693], [4.632, 3.527, 7.964], [0.213, 4.11, 4.681]], "Ge": [[4.438, 7.483, 2.154], [5.799, 7.804, 9.766], [0.866, 6.996, 5.654], [5.34, 1.937, 1.422], [7.147, 0.623, 5.435], [8.845, 6.288, 6.662], [2.101, 0.486, 1.209], [1.111, 1.764, 6.856], [8.854, 1.366, 7.833], [1.903, 5.675, 2.746], [7.542, 7.385, 1.284], [7.606, 3.912, 8.574], [1.283, 2.518, 9.947]], "O": [[2.957, 9.007, 8.929], [3.362, 1.167, 4.237], [4.615, 8.75, 3.485], [0.815, 6.031, 7.079], [5.682, 9.645, 9.401], [4.889, 6.302, 10.039], [9.871, 7.526, 5.575], [9.389, 7.293, 8.04], [3.895, 3.99, 3.979], [6.218, 2.817, 8.272], [7.871, 4.834, 3.212], [9.339, 4.818, 5.647], [1.452, 3.937, 3.099], [1.342, 1.567, 2.385], [3.363, 7.923, 0.837], [9.842, 0.33, 1.909], [7.452, 6.96, 5.685], [7.725, 2.166, 5.136], [0.85, 5.795, 4.355], [2.105, 8.109, 5.481], [3.048, 6.919, 3.34], [3.794, 3.767, 9.445], [7.465, 0.427, 7.193], [4.995, 6.58, 5.224], [7.967, 9.98, 4.734], [5.517, 7.734, 7.933], [2.386, 0.635, 6.713], [8.391, 2.11, 1.478], [2.104, 6.426, 9.516], [0.884, 6.331, 1.51], [8.072, 1.069, 9.43], [3.349, 5.221, 1.468], [7.519, 7.512, 3.139], [7.84, 3.735, 10.237], [4.783, 5.075, 7.165], [3.788, 2.643, 1.884], [1.287, 9.633, 0.905], [5.448, 0.448, 5.16], [4.244, 9.107, 6.112], [5.883, 8.123, 1.06], [0.324, 8.117, 9.628], [1.148, 2.883, 5.518], [1.56, 4.043, 0.026], [10.34, 0.773, 7.18], [4.202, 2.831, 6.389], [4.775, 0.555, 7.712], [7.425, 5.46, 7.693], [7.397, 5.751, 0.847], [6.455, 4.536, 5.119], [10.507, 1.893, 10.639], [3.612, 10.645, 1.841], [9.737, 3.026, 3.85], [5.966, 0.766, 2.563], [7.521, 7.754, 9.981], [9.867, 4.101, 1.48], [10.142, 5.523, 9.73], [9.245, 7.755, 0.974], [10.012, 8.77, 3.259], [1.261, 2.82, 8.25], [5.523, 1.394, 10.515], [9.297, 9.863, 10.507], [8.901, 3.093, 7.699], [2.408, 1.229, 10.375], [6.054, 3.523, 1.734], [5.416, 6.025, 2.686]], "Ti": [[4.364, 9.374, 7.821], [10.227, 9.357, 1.489], [3.345, 5.269, 10.275], [7.922, 4.124, 1.342], [4.569, 10.669, 3.396], [8.691, 8.398, 4.341], [6.137, 0.731, 8.983], [10.138, 2.368, 2.197], [2.093, 8.213, 10.274]]}}, "structure_relaxed_by_dft": {"cubic_cell_side_angstrom": 10.703, "positions_angstrom": {"Al": [[5.868, 6.421, 6.817], [3.946, 1.153, 6.043], [4.674, 4.456, 5.509], [9.078, 0.877, 0.22], [8.088, 3.761, 4.658], [0.179, 5.085, 0.44], [2.66, 2.617, 3.386], [6.759, 6.001, 3.986], [9.227, 8.133, 9.721], [3.676, 7.84, 4.898], [4.624, 4.386, 2.437], [0.391, 6.518, 8.656], [4.646, 3.487, 7.974], [0.203, 4.113, 4.654]], "Ge": [[4.439, 7.467, 2.177], [5.775, 7.823, 9.777], [0.827, 7.047, 5.596], [5.346, 1.927, 1.463], [7.133, 0.606, 5.448], [8.777, 6.288, 6.64], [2.128, 0.486, 1.205], [1.113, 1.769, 6.835], [8.846, 1.355, 7.819], [1.9, 5.666, 2.724], [7.552, 7.363, 1.244], [7.611, 3.91, 8.569], [1.308, 2.519, 9.924]], "O": [[2.959, 9.002, 8.94], [3.356, 1.174, 4.246], [4.62, 8.725, 3.523], [0.902, 6.109, 7.039], [5.68, 9.664, 9.427], [4.88, 6.298, 10.023], [9.796, 7.51, 5.529], [9.384, 7.299, 8.003], [3.834, 4.02, 4.003], [6.24, 2.782, 8.265], [7.936, 4.814, 3.212], [9.316, 4.817, 5.644], [1.422, 3.929, 3.081], [1.351, 1.565, 2.377], [3.377, 7.913, 0.835], [9.866, 0.315, 1.873], [7.348, 6.933, 5.657], [7.733, 2.158, 5.207], [0.828, 5.801, 4.329], [1.993, 8.228, 5.337], [3.024, 6.926, 3.322], [3.812, 3.721, 9.467], [7.466, 0.372, 7.202], [4.763, 6.493, 5.345], [7.94, 9.986, 4.673], [5.511, 7.769, 7.941], [2.394, 0.639, 6.718], [8.408, 2.094, 1.481], [2.116, 6.4, 9.5], [0.891, 6.33, 1.47], [8.074, 1.067, 9.428], [3.376, 5.224, 1.48], [7.558, 7.486, 3.106], [7.829, 3.718, 10.236], [4.852, 5.045, 7.256], [3.797, 2.651, 1.923], [1.309, 9.623, 0.886], [5.428, 0.438, 5.187], [4.176, 9.081, 6.126], [5.88, 8.11, 1.069], [0.332, 8.092, 9.619], [1.153, 2.881, 5.481], [1.573, 4.041, 0.033], [10.337, 0.771, 7.159], [4.181, 2.871, 6.381], [4.773, 0.578, 7.723], [7.424, 5.463, 7.691], [7.344, 5.719, 0.862], [6.413, 4.53, 5.053], [10.518, 1.891, 10.619], [3.634, 10.636, 1.857], [9.72, 3.008, 3.845], [5.974, 0.752, 2.608], [7.51, 7.723, 9.967], [9.864, 4.093, 1.463], [10.145, 5.496, 9.671], [9.261, 7.719, 0.939], [10.037, 8.769, 3.216], [1.271, 2.839, 8.226], [5.538, 1.406, 10.543], [9.292, 9.84, 10.47], [8.92, 3.088, 7.711], [2.435, 1.227, 10.356], [6.071, 3.512, 1.798], [5.418, 6.02, 2.754]], "Ti": [[4.347, 9.401, 7.819], [10.238, 9.33, 1.433], [3.364, 5.244, 10.267], [7.925, 4.106, 1.345], [4.565, 10.646, 3.432], [8.698, 8.42, 4.274], [6.143, 0.742, 9.004], [10.151, 2.354, 2.192], [2.105, 8.182, 10.272]]}}, "run_times": ["melt and quench on the learned potential PET-MAD-S 1.6 (with VASP's single points, to correct its pressure), 6 runs (96 to 104 atoms): 6,625 to 7,726 s each on 4 vCPUs (AMD EPYC).", "r²SCAN+rVV10 relaxation in VASP, 6 runs (96 to 104 atoms): 1,055 to 2,399 s each on 16 vCPUs (AMD EPYC, Intel Xeon).", "r²SCAN response to a field in VASP, 4 runs (101 to 104 atoms): 1,467 to 2,743 s each on 16 vCPUs (AMD EPYC, Intel Xeon).", "r²SCAN+rVV10 force constants in VASP, 4 runs (101 to 104 atoms): 936 to 1,376 s each on 16 vCPUs (AMD EPYC, Intel Xeon).", "r²SCAN+rVV10 elastic constants in VASP, 6 runs (96 to 104 atoms): 1,632 to 2,707 s each on 16 vCPUs (AMD EPYC, Intel Xeon).", "HSE06 levels in VASP, 4 runs (101 to 104 atoms): 251 to 418 s each on 16 vCPUs (AMD EPYC, Intel Xeon).", "r²SCAN optical spectrum in VASP, 4 runs (101 to 104 atoms): 808 to 1,142 s each on 16 vCPUs (AMD EPYC, Intel Xeon)."]}